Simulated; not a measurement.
{"formula": "Cs2WBr6", "space_group": "Fm-3m", "property": "effective masses", "method": {"name": "r²SCAN+U+rVV10 without spin–orbit coupling or phonons, as the bare bands' conductivity masses, averaged over each edge's carriers at 300 K", "program": "The DFT code and BoltzTraP2 26.3.1"}, "notes": ["The distance to the next band is the least at one k-point, among the states within 0.1 eV of the edge.", "The masses are averaged over magnetic domains.", "Spin–orbit coupling on its heavy atoms can change the masses markedly.", "The moments are held in their order, which a real crystal may have lost at 300 K. Another order, even of nearly the same energy, can halve or double a heavy mass.", "These masses can depend strongly on the U, and with the same U two codes differed by a quarter in one of our tests. Real carriers in such a crystal may hop as small polarons, which are left out.", "The remaining notes are on the crystal's structure and ground state.", "The magnetic orders were compared without spin–orbit coupling, which is strong on W, and can change which is lowest.", "r²SCAN+U+rVV10 can choose the wrong magnetic order, or give one to a crystal that really has none."], "caution": "Some of these results are doubtful; see the notes after them.", "values": {"electron_mass_mₑ": 7.2, "electron_density_of_states_mass_mₑ": 4.5, "effective_density_of_conduction_states_at_300_K_per_cm3": 2.4e+20, "distance_to_the_next_conduction_band_of_its_spin_eV": 0.99, "hole_mass_mₑ": 4.5, "hole_density_of_states_mass_mₑ": 4.5, "effective_density_of_valence_states_at_300_K_per_cm3": 2.4e+20, "distance_to_the_next_valence_band_of_its_spin_eV": 0.01}, "structure": {"cell": {"a": 10.678}, "sites": [["Cs", "8c", 0.25, 0.25, 0.25], ["W", "4a", 0, 0, 0], ["Br", "24e", 0.2397, 0, 0]], "relaxed_in": "r²SCAN+U+rVV10 (U = 3 eV on W)", "starting_structure": "a measured one from the Crystallography Open Database"}, "ground_state": {"method": "r²SCAN+U+rVV10", "program": "dft", "energy_above_hull_meV_per_atom": 0, "magnetic_order": "antiferromagnetic"}, "notes_on_the_results": {"notes": ["The magnetic cell is twice as large as the crystal's primitive cell. That folds the bands, so the next band can be the same one, brought from another wavevector.", "The remaining notes are on the crystal's structure and ground state.", "The spins lie 7.6 Å or more apart and hardly couple, so they would be paramagnetic at all but the lowest temperatures.", "The gap in r²SCAN+U+rVV10 may be too narrow, but a U on Mo or W can also open a gap in a crystal that is really a metal."], "on_the_method": {"known_error": "We have no test on magnets or on bands as narrow as its electrons' and holes', whose masses depend strongly on the functional and the U, and whose real carriers often hop as small polarons."}}, "run_times": {"this_property": ["r²SCAN+U+rVV10 single point with band energies, 5 runs (18 atoms, 64 k-points, spin-polarised): from 21 s (bands at 33 k-points) to 1.8 min (bands at 320 k-points) on 16 vCPUs (AMD EPYC), summing to 4.9 min.", "BoltzTraP2, band interpolation and Boltzmann transport (18 atoms, 12 bands, 251 irreducible k-points): 4 s on 4 vCPUs (Intel Xeon).", "Together these used 79 vCPU-minutes."]}}